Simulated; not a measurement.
{"material": "Sn on 4H-SiC(000-1)", "family": "contacts to silicon carbide", "design": {"semiconductor": "4H-SiC", "face": "(000-1)", "contact": "Sn"}, "name": "Sn on 4H-SiC(000-1)", "semiconductor": "4H-SiC", "semiconductor_face": "(000-1)", "contact": "Sn", "contact_structure": "white tin", "contact_space_group": "I4_1/amd", "spin": "none, so any magnetic order is left out", "terminating_element": null, "segregated_element": null, "method": "Periodic cells of alternating semiconductor and contact, each with two interfaces and its own orientation of the contact, which takes the strain. The learned potential PET-MAD chose each cell's endings and arrangement. Our DFT code then relaxed all but the semiconductor's middle in r²SCAN (PAW, 480 eV). A barrier joins r²SCAN's Fermi level to the bulk's HSE06 band edges through the electrostatic potential in that middle, with spin–orbit coupling in the valence edge. It is the named face's, and the interface energy is the mean of that face's and the opposite one's. The interface energy is against the bulk semiconductor and the strained contact, whose strain energy is the learned potential's, at the chemical potentials given, which are in the middle of any range that is left free, and against the pure element for any added atoms. That with no reservoir has each cell at the potentials that favour it least, of those that the two crystals allow. A relaxation has settled once its forces are under 0.12 eV/Å and the next step promises under 0.03 eV, or once they are under 0.35 eV/Å and two steps have gained under 0.03 eV.", "check_against_measurements": {"summary": "This method failed its comparison with measurements on such contacts. Against 8 published barriers of cleanly laid or reacted contacts on bare 6H-SiC, it was 0.39 eV off (root mean square), and 0.18 eV too high on average. Seven more, on oxygen-covered 3C-SiC, were 0.71 eV too low. Over all 15, the difference between two contacts was 0.51 eV off, which is worse than the 0.41 eV of predicting none, and had the right sign in only 12 of 23 pairs that differ by 0.2 eV or more. Most compounds, and interface energies, are unchecked. The calculated gaps are 0.11 to 0.14 eV under the measured ones in Hara's thesis (Kyoto University). So these values are this method's, and aren't known to be a real contact's.", "properties": {}}, "notes": ["on this polar face the barrier is rough, as the potential's slope in the semiconductor's middle is followed in a straight line to the face", "every interface is clean and at 0 K; the search lets the outer 3 to 4 Å of each crystal mix, which for a reactive metal can take up most or all of the contact, as that may be only 11 Å thick", "the search is short and can miss the lowest arrangement, and the barriers have no image lowering or band bending", "the k-mesh is shifted to leave out the zone's centre, so states at a band's very edge aren't sampled; a negative barrier means that the Fermi level lies in the band, and its size is rough", "VASP supplied the band edges' small steps from the k-mesh to the true extrema, and the spin–orbit shift", "the search could add or remove outer atoms, so the element that meets the contact needn't be the one that usually ends this face"], "caution": "Some of these results are doubtful; see the notes after them.", "electron_barrier_eV": 2.43, "hole_barrier_eV": 0.7, "hse06_band_gap_eV": 3.14, "interface_energy_J_per_m2": 1.68, "interface_energy_with_no_reservoir_J_per_m2": 1.68, "values_are": "means over the cells", "cells_without_a_result": 0, "barrier_standard_error_eV": 0.19, "barrier_standard_error_is": "from the 0.27 eV by which such a contact's cells usually scatter", "chemical_potentials_against_the_elements_eV": {"Si": -0.36, "C": -0.36, "Sn": 0.0}, "cells": [{"contact_face": "(101)", "contact_strains_percent": [6.2, 4.5], "area_angstrom2": 65.5, "formula": "C72Si72Sn38", "electron_barrier_eV": 2.54, "hole_barrier_eV": 0.6, "interface_energy_J_per_m2": 1.61, "rough_electron_barrier_at_the_opposite_face_eV": 1.22, "k_mesh": [4, 4, 1], "largest_force_eV_per_angstrom": 0.07, "relaxation_settled": true, "thickest_mixed_layer_angstrom": 0.0, "contact_atoms": 38, "contact_atoms_over_3.6_angstrom_from_the_semiconductors": 24, "structure_from_the_learned_potential": {"lattice_angstrom": [[-3.076, 5.327, 0.0], [-7.689, -7.991, 0.0], [3.886, 1.316, 39.559]], "species": ["Sn", "Sn", "Sn", "Sn", "Sn", "Sn", "Sn", "Sn", "Sn", "Sn", "Sn", "Sn", "Sn", "Si", "Si", "Si", "Si", "Si", "Si", "Si", "Si", "C", "C", "C", "C", "C", "C", "C", "C", "Si", "Si", "Si", "Si", "Si", "Si", "Si", "Si", "C", "C", "C", "C", "C", "C", "C", "C", "Si", "Si", "Si", "Si", "Si", "Si", "Si", "Si", "C", "C", "C", "C", "C", "C", "C", "C", "Si", "Si", "Si", "Si", "Si", "Si", "Si", "Si", "C", "C", "C", "C", "C", "C", "C", "C", "Si", "Si", "Si", "Si", "Si", "Si", "Si", "Si", "C", "C", "C", "C", "C", "C", "C", "C", "Si", "Si", "Si", "Si", "Si", "Si", "Si", "Si", "C", "C", "C", "C", "C", "C", "C", "C", "Si", "Si", "Si", "Si", "Si", "Si", "Si", "Si", "C", "C", "C", "C", "C", "C", "C", "C", "Si", "Si", "Si", "Si", "Si", "Si", "Si", "Si", "C", "C", "C", "C", "C", "C", "C", "C", "Si", "Si", "Si", "Si", "Si", "Si", "Si", "Si", "C", "C", "C", "C", "C", "C", "C", "C", "Sn", "Sn", "Sn", "Sn", "Sn", "Sn", "Sn", "Sn", "Sn", "Sn", "Sn", "Sn", "Sn", "Sn", "Sn", "Sn", "Sn", "Sn", "Sn", "Sn", "Sn", "Sn", "Sn", "Sn", "Sn"], "cartesian_positions_angstrom": [[-3.461, -0.694, -16.027], [-4.586, 2.2, -16.147], [-9.37, -4.924, -16.094], [-7.271, -7.276, -16.036], [-7.906, -0.207, -15.795], [-5.917, -2.574, -15.961], [-0.086, -0.015, -13.088], [-9.16, -5.311, -13.058], [-4.618, 2.594, -13.072], [-3.133, 0.014, -13.047], [-7.553, -2.891, -13.077], [-4.618, -2.519, -12.994], [-7.716, -0.049, -12.723], [-6.202, 0.005, -10.399], [-6.099, -5.328, -10.4], [-7.668, -2.689, -10.399], [-10.76, -2.655, -10.406], [-9.217, -5.324, -10.395], [-4.618, 2.662, -10.4], [-3.08, -0.001, -10.391], [-4.622, -2.641, -10.343], [-4.632, 0.881, -9.798], [-3.073, 3.555, -9.789], [-7.665, -4.463, -9.785], [-9.212, -1.786, -9.787], [-1.539, 0.891, -9.784], [-3.066, -1.767, -9.759], [-6.165, -1.764, -9.748], [-4.615, -4.404, -9.7], [-4.623, 0.888, -7.883], [-7.679, -4.443, -7.879], [-3.075, 3.554, -7.882], [-9.222, -1.776, -7.881], [-1.537, 0.891, -7.879], [-3.072, -1.77, -7.864], [-6.159, -1.768, -7.859], [-4.616, -4.429, -7.835], [-3.08, 1.776, -7.272], [-9.223, -3.554, -7.27], [-1.533, -0.882, -7.258], [-7.687, -6.218, -7.263], [-4.614, -0.883, -7.255], [-6.147, 1.783, -7.245], [-7.695, -0.884, -7.244], [-6.158, -3.544, -7.242], [-7.688, -6.215, -5.356], [-6.155, -3.548, -5.346], [-4.614, -0.884, -5.352], [-9.226, -3.553, -5.36], [-7.692, -0.886, -5.347], [-6.148, 1.78, -5.347], [-1.536, -0.886, -5.354], [-3.076, 1.776, -5.36], [-9.229, -1.778, -4.726], [-4.613, -4.436, -4.723], [-3.076, -1.772, -4.725], [-7.691, -4.44, -4.725], [-6.151, -1.773, -4.722], [-4.612, 0.89, -4.724], [-3.075, 3.551, -4.729], [-1.538, 0.89, -4.729], [-9.227, -1.776, -2.832], [-4.614, -4.44, -2.832], [-3.076, -1.776, -2.832], [-7.69, -4.44, -2.832], [-6.152, -1.776, -2.832], [-4.614, 0.888, -2.832], [-3.076, 3.552, -2.832], [-1.538, 0.888, -2.832], [-7.69, -2.664, -2.209], [-6.152, 0.0, -2.209], [-4.614, 2.664, -2.209], [-6.152, -5.327, -2.209], [-4.614, -2.664, -2.209], [-3.076, 0.0, -2.209], [-1.538, 2.664, -2.209], [0.0, 0.0, -2.209], [-7.69, -2.664, -0.315], [-6.152, 0.0, -0.315], [-4.614, 2.664, -0.315], [-6.152, -5.327, -0.315], [-4.614, -2.664, -0.315], [-3.076, 0.0, -0.315], [-1.538, 2.664, -0.315], [0.0, 0.0, -0.315], [-9.227, -1.776, 0.315], [-4.614, -4.44, 0.315], [-3.076, -1.776, 0.315], [-7.69, -4.44, 0.315], [-6.152, -1.776, 0.315], [-4.614, 0.888, 0.315], [-3.076, 3.552, 0.315], [-1.538, 0.888, 0.315], [-9.227, -1.776, 2.203], [-4.614, -4.44, 2.203], [-3.076, -1.776, 2.203], [-7.69, -4.44, 2.203], [-6.152, -1.776, 2.203], [-4.614, 0.888, 2.203], [-3.076, 3.552, 2.203], [-1.538, 0.888, 2.203], [-7.69, -6.215, 2.826], [-6.152, -3.552, 2.826], [-4.614, -0.888, 2.826], [-9.227, -3.552, 2.826], [-7.69, -0.888, 2.826], [-6.152, 1.776, 2.826], [-1.538, -0.888, 2.826], [-3.076, 1.776, 2.826], [-7.69, -6.216, 4.729], [-6.152, -3.553, 4.728], [-4.614, -0.889, 4.727], [-9.229, -3.554, 4.73], [-7.69, -0.889, 4.728], [-6.152, 1.775, 4.727], [-1.537, -0.889, 4.729], [-3.076, 1.777, 4.729], [-9.227, -1.777, 5.353], [-4.615, -4.441, 5.354], [-3.079, -1.778, 5.35], [-7.689, -4.439, 5.354], [-6.152, -1.777, 5.354], [-4.616, 0.886, 5.349], [-3.077, 3.551, 5.355], [-1.539, 0.886, 5.35], [-3.074, -1.781, 7.252], [-4.615, 0.887, 7.251], [-4.616, -4.444, 7.256], [-6.153, -1.779, 7.257], [-7.694, -4.445, 7.259], [-9.232, -1.78, 7.257], [-1.534, 0.889, 7.255], [-3.076, 3.549, 7.266], [-9.224, -5.332, 7.859], [-4.62, 2.655, 7.853], [-7.69, -7.988, 7.858], [-3.078, -0.004, 7.859], [-4.614, -2.668, 7.864], [-6.153, -5.331, 7.869], [-6.152, -0.004, 7.865], [-7.69, -2.666, 7.871], [-3.074, -0.002, 9.773], [-4.608, -2.669, 9.78], [-6.149, -0.001, 9.781], [-6.162, -5.336, 9.788], [-7.69, -2.667, 9.791], [-4.579, 2.674, 9.788], [-1.573, 2.678, 9.801], [-3.082, 5.29, 9.797], [-3.081, 3.55, 10.333], [-1.542, 0.889, 10.346], [-4.612, 0.883, 10.359], [-3.07, -1.781, 10.352], [-7.696, -4.444, 10.365], [-9.232, -1.783, 10.371], [-4.62, -4.448, 10.36], [-6.144, -1.778, 10.362], [-1.524, 0.861, 12.584], [-4.693, -4.492, 12.604], [-6.039, -1.736, 12.606], [-2.84, -1.777, 12.575], [-4.522, 0.989, 12.611], [-9.327, -1.928, 12.617], [-7.818, -4.442, 12.613], [-0.913, -0.548, 15.869], [-5.513, 0.364, 15.741], [-7.134, -4.164, 15.88], [-2.102, 2.345, 15.489], [-3.567, -2.062, 15.626], [-8.202, -1.223, 15.603], [-9.863, -2.173, 18.151], [-3.736, 1.381, 18.075], [-5.217, -3.002, 18.143], [-2.381, -1.386, 18.459], [-6.987, -0.471, 18.445], [-8.629, -5.017, 18.452], [-8.444, -1.355, 21.139], [-2.441, 2.19, 21.173], [-3.872, -2.269, 21.14], [-0.67, -0.344, 20.737], [-5.182, 0.536, 20.736], [-6.776, -3.934, 20.64]]}, "structure_relaxed_in_r2scan": {"lattice_angstrom": [[-3.076, 5.327, 0.0], [-7.689, -7.991, 0.0], [4.237, 1.335, 39.187]], "species": ["Sn", "Sn", "Sn", "Sn", "Sn", "Sn", "Sn", "Sn", "Sn", "Sn", "Sn", "Sn", "Sn", "Si", "Si", "Si", "Si", "Si", "Si", "Si", "Si", "C", "C", "C", "C", "C", "C", "C", "C", "Si", "Si", "Si", "Si", "Si", "Si", "Si", "Si", "C", "C", "C", "C", "C", "C", "C", "C", "Si", "Si", "Si", "Si", "Si", "Si", "Si", "Si", "C", "C", "C", "C", "C", "C", "C", "C", "Si", "Si", "Si", "Si", "Si", "Si", "Si", "Si", "C", "C", "C", "C", "C", "C", "C", "C", "Si", "Si", "Si", "Si", "Si", "Si", "Si", "Si", "C", "C", "C", "C", "C", "C", "C", "C", "Si", "Si", "Si", "Si", "Si", "Si", "Si", "Si", "C", "C", "C", "C", "C", "C", "C", "C", "Si", "Si", "Si", "Si", "Si", "Si", "Si", "Si", "C", "C", "C", "C", "C", "C", "C", "C", "Si", "Si", "Si", "Si", "Si", "Si", "Si", "Si", "C", "C", "C", "C", "C", "C", "C", "C", "Si", "Si", "Si", "Si", "Si", "Si", "Si", "Si", "C", "C", "C", "C", "C", "C", "C", "C", "Sn", "Sn", "Sn", "Sn", "Sn", "Sn", "Sn", "Sn", "Sn", "Sn", "Sn", "Sn", "Sn", "Sn", "Sn", "Sn", "Sn", "Sn", "Sn", "Sn", "Sn", "Sn", "Sn", "Sn", "Sn"], "cartesian_positions_angstrom": [[-3.629, -0.481, -16.044], [-4.694, 2.422, -16.109], [-9.351, -5.148, -16.113], [-7.098, -7.431, -16.032], [-7.959, -0.13, -15.678], [-5.949, -2.485, -15.938], [-0.048, 0.021, -13.11], [-9.23, -5.296, -13.067], [-4.635, 2.59, -13.084], [-3.104, 0.002, -13.076], [-7.517, -2.923, -13.132], [-4.596, -2.532, -13.008], [-7.712, -0.077, -12.704], [-6.206, -0.004, -10.382], [-6.092, -5.328, -10.398], [-7.66, -2.694, -10.417], [-10.752, -2.652, -10.418], [-9.22, -5.33, -10.409], [-4.62, 2.661, -10.409], [-3.074, -0.008, -10.404], [-4.618, -2.642, -10.352], [-4.63, 0.876, -9.807], [-3.074, 3.554, -9.797], [-7.666, -4.466, -9.797], [-9.204, -1.788, -9.795], [-1.535, 0.885, -9.788], [-3.067, -1.771, -9.759], [-6.164, -1.773, -9.749], [-4.613, -4.406, -9.695], [-4.622, 0.882, -7.886], [-7.679, -4.45, -7.884], [-3.076, 3.552, -7.89], [-9.219, -1.781, -7.885], [-1.535, 0.884, -7.886], [-3.071, -1.774, -7.866], [-6.16, -1.775, -7.858], [-4.614, -4.427, -7.832], [-3.079, 1.772, -7.274], [-9.223, -3.56, -7.271], [-1.534, -0.887, -7.257], [-7.686, -6.224, -7.265], [-4.616, -0.889, -7.254], [-6.145, 1.78, -7.241], [-7.695, -0.886, -7.243], [-6.161, -3.55, -7.238], [-7.688, -6.219, -5.359], [-6.157, -3.552, -5.345], [-4.614, -0.888, -5.352], [-9.226, -3.556, -5.361], [-7.693, -0.89, -5.347], [-6.147, 1.777, -5.346], [-1.536, -0.887, -5.356], [-3.077, 1.774, -5.362], [-9.228, -1.78, -4.728], [-4.613, -4.438, -4.726], [-3.074, -1.773, -4.727], [-7.691, -4.443, -4.728], [-6.152, -1.775, -4.724], [-4.61, 0.888, -4.726], [-3.074, 3.55, -4.733], [-1.538, 0.889, -4.732], [-9.227, -1.776, -2.832], [-4.614, -4.44, -2.832], [-3.076, -1.776, -2.832], [-7.69, -4.44, -2.832], [-6.152, -1.776, -2.832], [-4.614, 0.888, -2.832], [-3.076, 3.552, -2.832], [-1.538, 0.888, -2.832], [-7.69, -2.664, -2.209], [-6.152, 0.0, -2.209], [-4.614, 2.664, -2.209], [-6.152, -5.327, -2.209], [-4.614, -2.664, -2.209], [-3.076, 0.0, -2.209], [-1.538, 2.664, -2.209], [0.0, 0.0, -2.209], [-7.69, -2.664, -0.315], [-6.152, 0.0, -0.315], [-4.614, 2.664, -0.315], [-6.152, -5.327, -0.315], [-4.614, -2.664, -0.315], [-3.076, 0.0, -0.315], [-1.538, 2.664, -0.315], [0.0, 0.0, -0.315], [-9.227, -1.776, 0.315], [-4.614, -4.44, 0.315], [-3.076, -1.776, 0.315], [-7.69, -4.44, 0.315], [-6.152, -1.776, 0.315], [-4.614, 0.888, 0.315], [-3.076, 3.552, 0.315], [-1.538, 0.888, 0.315], [-9.227, -1.776, 2.203], [-4.614, -4.44, 2.203], [-3.076, -1.776, 2.203], [-7.69, -4.44, 2.203], [-6.152, -1.776, 2.203], [-4.614, 0.888, 2.203], [-3.076, 3.552, 2.203], [-1.538, 0.888, 2.203], [-7.69, -6.215, 2.826], [-6.152, -3.552, 2.826], [-4.614, -0.888, 2.826], [-9.227, -3.552, 2.826], [-7.69, -0.888, 2.826], [-6.152, 1.776, 2.826], [-1.538, -0.888, 2.826], [-3.076, 1.776, 2.826], [-7.694, -6.218, 4.728], [-6.157, -3.554, 4.728], [-4.616, -0.889, 4.728], [-9.234, -3.555, 4.729], [-7.694, -0.89, 4.726], [-6.155, 1.775, 4.728], [-1.539, -0.889, 4.73], [-3.079, 1.776, 4.73], [-9.231, -1.778, 5.352], [-4.617, -4.442, 5.352], [-3.078, -1.776, 5.356], [-7.694, -4.441, 5.354], [-6.155, -1.777, 5.353], [-4.617, 0.886, 5.355], [-3.08, 3.549, 5.361], [-1.542, 0.887, 5.357], [-3.077, -1.779, 7.254], [-4.618, 0.889, 7.252], [-4.619, -4.444, 7.247], [-6.157, -1.779, 7.248], [-7.701, -4.446, 7.251], [-9.237, -1.781, 7.249], [-1.54, 0.889, 7.258], [-3.081, 3.548, 7.266], [-9.231, -5.332, 7.876], [-4.623, 2.657, 7.875], [-7.695, -7.989, 7.869], [-3.083, -0.001, 7.873], [-4.618, -2.668, 7.858], [-6.158, -5.331, 7.861], [-6.154, -0.002, 7.866], [-7.694, -2.667, 7.864], [-3.087, -0.001, 9.781], [-4.623, -2.673, 9.758], [-6.159, -0.004, 9.772], [-6.168, -5.336, 9.764], [-7.7, -2.671, 9.769], [-4.596, 2.674, 9.805], [-1.576, 2.673, 9.806], [-3.087, 5.296, 9.79], [-3.089, 3.553, 10.358], [-1.549, 0.883, 10.364], [-4.626, 0.884, 10.392], [-3.093, -1.784, 10.357], [-7.703, -4.448, 10.365], [-9.237, -1.782, 10.361], [-4.632, -4.45, 10.35], [-6.158, -1.785, 10.352], [-1.485, 0.736, 12.586], [-4.684, -4.523, 12.559], [-6.11, -1.754, 12.565], [-3.028, -1.81, 12.566], [-4.592, 0.965, 12.655], [-9.293, -1.878, 12.587], [-7.763, -4.417, 12.591], [-1.006, -0.529, 15.63], [-5.57, 0.436, 15.658], [-7.293, -4.336, 15.884], [-2.255, 2.413, 15.018], [-3.603, -1.985, 15.6], [-8.166, -1.231, 15.444], [-9.882, -2.154, 17.724], [-3.633, 1.483, 17.688], [-5.36, -2.99, 17.743], [-2.392, -1.392, 18.462], [-7.041, -0.441, 18.386], [-8.63, -5.083, 18.461], [-8.096, -1.335, 21.05], [-2.253, 2.345, 21.136], [-3.597, -2.183, 21.058], [-0.378, -0.137, 20.324], [-4.882, 0.64, 20.246], [-6.5, -3.882, 20.279]]}}, {"contact_face": "(110)", "contact_strains_percent": [3.4, -4.4], "area_angstrom2": 65.5, "formula": "C72Si72Sn44", "electron_barrier_eV": 2.33, "hole_barrier_eV": 0.81, "interface_energy_J_per_m2": 1.75, "rough_electron_barrier_at_the_opposite_face_eV": 1.14, "k_mesh": [4, 4, 1], "largest_force_eV_per_angstrom": 0.09, "relaxation_settled": true, "thickest_mixed_layer_angstrom": 0.0, "contact_atoms": 44, "contact_atoms_over_3.6_angstrom_from_the_semiconductors": 30, "structure_from_the_learned_potential": {"lattice_angstrom": [[6.152, 0.0, 0.0], [0.0, 10.655, 0.0], [0.607, 0.262, 41.681]], "species": ["Sn", "Sn", "Sn", "Sn", "Sn", "Sn", "Sn", "Sn", "Sn", "Sn", "Sn", "Sn", "Si", "Si", "Si", "Si", "Si", "Si", "Si", "Si", "C", "C", "C", "C", "C", "C", "C", "C", "Si", "Si", "Si", "Si", "Si", "Si", "Si", "Si", "C", "C", "C", "C", "C", "C", "C", "C", "Si", "Si", "Si", "Si", "Si", "Si", "Si", "Si", "C", "C", "C", "C", "C", "C", "C", "C", "Si", "Si", "Si", "Si", "Si", "Si", "Si", "Si", "C", "C", "C", "C", "C", "C", "C", "C", "Si", "Si", "Si", "Si", "Si", "Si", "Si", "Si", "C", "C", "C", "C", "C", "C", "C", "C", "Si", "Si", "Si", "Si", "Si", "Si", "Si", "Si", "C", "C", "C", "C", "C", "C", "C", "C", "Si", "Si", "Si", "Si", "Si", "Si", "Si", "Si", "C", "C", "C", "C", "C", "C", "C", "C", "Si", "Si", "Si", "Si", "Si", "Si", "Si", "Si", "C", "C", "C", "C", "C", "C", "C", "C", "Si", "Si", "Si", "Si", "Si", "Si", "Si", "Si", "C", "C", "C", "C", "C", "C", "C", "C", "Sn", "Sn", "Sn", "Sn", "Sn", "Sn", "Sn", "Sn", "Sn", "Sn", "Sn", "Sn", "Sn", "Sn", "Sn", "Sn", "Sn", "Sn", "Sn", "Sn", "Sn", "Sn", "Sn", "Sn", "Sn", "Sn", "Sn", "Sn", "Sn", "Sn", "Sn", "Sn"], "cartesian_positions_angstrom": [[4.3, 2.401, -15.948], [0.408, 0.218, -15.967], [1.721, 4.382, -15.62], [5.435, 6.645, -15.752], [3.197, 8.932, -15.521], [1.717, 8.019, -13.046], [6.172, 10.46, -13.037], [1.369, 2.553, -13.083], [3.245, 0.168, -13.086], [4.622, 2.89, -13.034], [2.922, 5.319, -13.008], [5.4, 6.674, -12.708], [1.526, 2.668, -10.412], [6.12, 5.368, -10.393], [1.576, 8.002, -10.387], [4.642, 7.958, -10.4], [3.097, 10.658, -10.414], [0.016, 10.649, -10.38], [4.604, 2.677, -10.383], [3.039, 5.325, -10.351], [6.146, 3.574, -9.796], [0.021, 8.871, -9.775], [3.114, 8.885, -9.787], [4.63, 0.897, -9.784], [1.552, 0.886, -9.786], [1.516, 6.23, -9.753], [3.058, 3.543, -9.766], [4.576, 6.204, -9.71], [-0.003, 3.562, -7.881], [3.09, 8.881, -7.878], [0.006, 8.877, -7.871], [1.546, 0.889, -7.88], [4.621, 0.891, -7.876], [1.527, 6.223, -7.859], [3.071, 3.549, -7.866], [4.601, 6.214, -7.838], [1.546, 9.768, -7.267], [0.006, 1.782, -7.269], [4.623, 9.771, -7.26], [1.534, 4.443, -7.257], [3.08, 1.773, -7.259], [6.143, 7.106, -7.244], [3.066, 7.111, -7.246], [4.609, 4.434, -7.248], [3.072, 7.108, -5.347], [4.617, 9.77, -5.354], [3.077, 1.776, -5.354], [4.612, 4.437, -5.348], [-0.002, 7.106, -5.346], [1.542, 9.769, -5.357], [0.003, 1.779, -5.358], [1.536, 4.441, -5.351], [4.61, 6.216, -4.724], [0.003, 8.882, -4.726], [4.616, 0.89, -4.728], [0.0, 3.552, -4.725], [1.536, 6.216, -4.723], [3.078, 8.883, -4.725], [1.539, 0.889, -4.729], [3.074, 3.551, -4.725], [4.614, 6.215, -2.832], [0.0, 8.879, -2.832], [4.614, 0.888, -2.832], [0.0, 3.552, -2.832], [1.538, 6.215, -2.832], [3.076, 8.879, -2.832], [1.538, 0.888, -2.832], [3.076, 3.552, -2.832], [6.152, 5.327, -2.209], [1.538, 7.991, -2.209], [0.0, 0.0, -2.209], [1.538, 2.664, -2.209], [3.076, 5.327, -2.209], [4.614, 7.991, -2.209], [3.076, 10.655, -2.209], [4.614, 2.664, -2.209], [6.152, 5.327, -0.315], [1.538, 7.991, -0.315], [0.0, 0.0, -0.315], [1.538, 2.664, -0.315], [3.076, 5.327, -0.315], [4.614, 7.991, -0.315], [3.076, 10.655, -0.315], [4.614, 2.664, -0.315], [4.614, 6.215, 0.315], [0.0, 8.879, 0.315], [4.614, 0.888, 0.315], [0.0, 3.552, 0.315], [1.538, 6.215, 0.315], [3.076, 8.879, 0.315], [1.538, 0.888, 0.315], [3.076, 3.552, 0.315], [4.614, 6.215, 2.203], [0.0, 8.879, 2.203], [4.614, 0.888, 2.203], [0.0, 3.552, 2.203], [1.538, 6.215, 2.203], [3.076, 8.879, 2.203], [1.538, 0.888, 2.203], [3.076, 3.552, 2.203], [3.076, 7.103, 2.826], [4.614, 9.767, 2.826], [3.076, 1.776, 2.826], [4.614, 4.44, 2.826], [0.0, 7.103, 2.826], [1.538, 9.767, 2.826], [0.0, 1.776, 2.826], [1.538, 4.44, 2.826], [3.073, 7.101, 4.73], [4.609, 9.765, 4.726], [3.08, 1.781, 4.721], [4.615, 4.44, 4.73], [-0.001, 7.099, 4.727], [1.537, 9.766, 4.724], [0.002, 1.778, 4.724], [1.538, 4.439, 4.734], [4.612, 6.214, 5.36], [-0.003, 8.874, 5.345], [4.614, 0.89, 5.344], [-0.001, 3.55, 5.362], [1.536, 6.214, 5.365], [3.07, 8.875, 5.357], [1.545, 0.892, 5.338], [3.08, 3.553, 5.36], [1.559, 0.896, 7.227], [4.616, 0.888, 7.238], [6.144, 8.871, 7.24], [4.608, 6.214, 7.263], [3.062, 8.872, 7.259], [6.15, 3.545, 7.266], [3.084, 3.55, 7.265], [1.529, 6.213, 7.271], [0.02, 0.005, 7.794], [3.085, 10.649, 7.852], [1.545, 2.666, 7.866], [4.604, 7.991, 7.868], [3.072, 5.326, 7.883], [6.142, 5.321, 7.882], [1.515, 7.99, 7.888], [4.617, 2.649, 7.891], [0.047, 0.017, 9.663], [3.104, 10.645, 9.768], [1.56, 2.669, 9.783], [3.072, 5.331, 9.804], [4.594, 8.006, 9.789], [6.14, 5.319, 9.801], [1.486, 8.003, 9.826], [4.63, 2.62, 9.832], [1.579, 0.893, 10.324], [3.034, 8.87, 10.364], [4.607, 6.227, 10.377], [6.105, 8.942, 10.367], [1.519, 6.212, 10.388], [4.666, 0.821, 10.362], [3.097, 3.546, 10.389], [0.012, 3.537, 10.374], [5.329, 10.176, 12.222], [1.459, 6.134, 12.634], [1.634, 0.896, 12.588], [3.164, 3.605, 12.643], [2.878, 8.859, 12.628], [4.656, 6.38, 12.635], [6.12, 3.407, 12.629], [3.1, 1.684, 15.367], [5.424, 9.992, 15.591], [1.805, 7.875, 15.485], [0.565, 3.698, 15.69], [4.247, 5.814, 15.702], [2.011, 5.314, 17.69], [3.187, 9.569, 17.571], [4.484, 3.145, 17.643], [5.741, 7.419, 17.615], [0.844, 1.024, 17.413], [0.506, 9.384, 19.666], [1.834, 2.873, 19.624], [3.126, 7.286, 19.674], [4.268, 0.786, 19.639], [5.524, 5.074, 19.685], [3.652, 4.078, 21.851], [4.976, 8.183, 21.921], [6.107, 1.91, 21.754], [1.215, 6.221, 21.808], [2.369, -0.256, 21.829], [1.562, 8.486, 24.095], [2.622, 2.096, 23.855], [3.837, 6.32, 23.97], [5.011, -0.052, 23.705], [0.188, 4.232, 23.773]]}, "structure_relaxed_in_r2scan": {"lattice_angstrom": [[6.152, 0.0, 0.0], [0.0, 10.655, 0.0], [0.655, 0.246, 41.627]], "species": ["Sn", "Sn", "Sn", "Sn", "Sn", "Sn", "Sn", "Sn", "Sn", "Sn", "Sn", "Sn", "Si", "Si", "Si", "Si", "Si", "Si", "Si", "Si", "C", "C", "C", "C", "C", "C", "C", "C", "Si", "Si", "Si", "Si", "Si", "Si", "Si", "Si", "C", "C", "C", "C", "C", "C", "C", "C", "Si", "Si", "Si", "Si", "Si", "Si", "Si", "Si", "C", "C", "C", "C", "C", "C", "C", "C", "Si", "Si", "Si", "Si", "Si", "Si", "Si", "Si", "C", "C", "C", "C", "C", "C", "C", "C", "Si", "Si", "Si", "Si", "Si", "Si", "Si", "Si", "C", "C", "C", "C", "C", "C", "C", "C", "Si", "Si", "Si", "Si", "Si", "Si", "Si", "Si", "C", "C", "C", "C", "C", "C", "C", "C", "Si", "Si", "Si", "Si", "Si", "Si", "Si", "Si", "C", "C", "C", "C", "C", "C", "C", "C", "Si", "Si", "Si", "Si", "Si", "Si", "Si", "Si", "C", "C", "C", "C", "C", "C", "C", "C", "Si", "Si", "Si", "Si", "Si", "Si", "Si", "Si", "C", "C", "C", "C", "C", "C", "C", "C", "Sn", "Sn", "Sn", "Sn", "Sn", "Sn", "Sn", "Sn", "Sn", "Sn", "Sn", "Sn", "Sn", "Sn", "Sn", "Sn", "Sn", "Sn", "Sn", "Sn", "Sn", "Sn", "Sn", "Sn", "Sn", "Sn", "Sn", "Sn", "Sn", "Sn", "Sn", "Sn"], "cartesian_positions_angstrom": [[4.277, 2.365, -16.02], [0.435, 0.106, -16.032], [1.662, 4.254, -15.62], [5.444, 6.608, -15.737], [3.276, 8.999, -15.5], [1.718, 8.034, -13.081], [6.216, 10.511, -13.058], [1.353, 2.572, -13.081], [3.254, 0.131, -13.07], [4.554, 2.838, -13.069], [2.906, 5.31, -13.046], [5.394, 6.671, -12.703], [1.526, 2.671, -10.415], [6.118, 5.374, -10.399], [1.575, 7.999, -10.402], [4.644, 7.952, -10.401], [3.1, 10.654, -10.407], [0.012, 10.645, -10.395], [4.604, 2.678, -10.398], [3.042, 5.329, -10.365], [6.144, 3.577, -9.802], [0.02, 8.872, -9.777], [3.113, 8.884, -9.787], [4.629, 0.899, -9.784], [1.551, 0.889, -9.79], [1.52, 6.233, -9.758], [3.06, 3.549, -9.772], [4.576, 6.205, -9.708], [-0.003, 3.568, -7.886], [3.092, 8.883, -7.878], [0.008, 8.878, -7.877], [1.545, 0.892, -7.885], [4.622, 0.895, -7.88], [1.529, 6.228, -7.865], [3.071, 3.554, -7.871], [4.598, 6.215, -7.841], [1.547, 9.772, -7.264], [0.007, 1.788, -7.268], [4.625, 9.776, -7.259], [1.535, 4.448, -7.256], [3.08, 1.778, -7.26], [6.144, 7.11, -7.244], [3.066, 7.115, -7.24], [4.609, 4.437, -7.245], [3.072, 7.11, -5.347], [4.618, 9.771, -5.356], [3.077, 1.778, -5.357], [4.612, 4.438, -5.349], [-0.002, 7.107, -5.348], [1.542, 9.77, -5.358], [0.003, 1.781, -5.36], [1.536, 4.443, -5.353], [4.611, 6.216, -4.725], [0.003, 8.883, -4.727], [4.617, 0.891, -4.731], [0.0, 3.553, -4.726], [1.536, 6.217, -4.724], [3.079, 8.884, -4.726], [1.539, 0.89, -4.731], [3.074, 3.552, -4.727], [4.614, 6.215, -2.832], [0.0, 8.879, -2.832], [4.614, 0.888, -2.832], [0.0, 3.552, -2.832], [1.538, 6.215, -2.832], [3.076, 8.879, -2.832], [1.538, 0.888, -2.832], [3.076, 3.552, -2.832], [6.152, 5.327, -2.209], [1.538, 7.991, -2.209], [0.0, 0.0, -2.209], [1.538, 2.664, -2.209], [3.076, 5.327, -2.209], [4.614, 7.991, -2.209], [3.076, 10.655, -2.209], [4.614, 2.664, -2.209], [6.152, 5.327, -0.315], [1.538, 7.991, -0.315], [0.0, 0.0, -0.315], [1.538, 2.664, -0.315], [3.076, 5.327, -0.315], [4.614, 7.991, -0.315], [3.076, 10.655, -0.315], [4.614, 2.664, -0.315], [4.614, 6.215, 0.315], [0.0, 8.879, 0.315], [4.614, 0.888, 0.315], [0.0, 3.552, 0.315], [1.538, 6.215, 0.315], [3.076, 8.879, 0.315], [1.538, 0.888, 0.315], [3.076, 3.552, 0.315], [4.614, 6.215, 2.203], [0.0, 8.879, 2.203], [4.614, 0.888, 2.203], [0.0, 3.552, 2.203], [1.538, 6.215, 2.203], [3.076, 8.879, 2.203], [1.538, 0.888, 2.203], [3.076, 3.552, 2.203], [3.076, 7.103, 2.826], [4.614, 9.767, 2.826], [3.076, 1.776, 2.826], [4.614, 4.44, 2.826], [0.0, 7.103, 2.826], [1.538, 9.767, 2.826], [0.0, 1.776, 2.826], [1.538, 4.44, 2.826], [3.075, 7.097, 4.731], [4.611, 9.762, 4.728], [3.082, 1.776, 4.721], [4.616, 4.436, 4.731], [-0.0, 7.096, 4.728], [1.539, 9.762, 4.726], [0.004, 1.774, 4.725], [1.54, 4.435, 4.735], [4.614, 6.209, 5.361], [-0.001, 8.87, 5.348], [4.616, 0.886, 5.345], [0.0, 3.545, 5.363], [1.537, 6.209, 5.363], [3.072, 8.87, 5.357], [1.548, 0.888, 5.339], [3.082, 3.547, 5.362], [1.561, 0.888, 7.227], [4.618, 0.882, 7.238], [6.149, 8.865, 7.241], [4.611, 6.208, 7.262], [3.065, 8.865, 7.257], [6.153, 3.539, 7.266], [3.085, 3.543, 7.265], [1.532, 6.208, 7.267], [0.023, -0.001, 7.8], [3.087, 10.641, 7.856], [1.548, 2.657, 7.872], [4.606, 7.984, 7.871], [3.073, 5.319, 7.886], [6.147, 5.314, 7.884], [1.52, 7.98, 7.891], [4.618, 2.642, 7.896], [0.042, 0.005, 9.662], [3.108, 10.642, 9.766], [1.565, 2.659, 9.784], [3.077, 5.33, 9.798], [4.603, 8.002, 9.784], [6.145, 5.314, 9.796], [1.49, 8.0, 9.823], [4.637, 2.614, 9.831], [1.579, 0.886, 10.33], [3.041, 8.866, 10.364], [4.615, 6.225, 10.382], [6.109, 8.936, 10.372], [1.523, 6.212, 10.395], [4.669, 0.819, 10.371], [3.103, 3.542, 10.395], [0.02, 3.531, 10.383], [5.338, 10.175, 12.221], [1.43, 6.123, 12.639], [1.605, 0.854, 12.576], [3.183, 3.669, 12.627], [2.916, 8.87, 12.619], [4.623, 6.31, 12.626], [6.165, 3.467, 12.629], [3.181, 1.814, 15.019], [5.378, 9.977, 15.562], [1.752, 7.818, 15.272], [0.708, 3.536, 15.686], [4.127, 5.82, 15.683], [1.922, 5.375, 17.715], [3.09, 9.62, 17.558], [4.428, 3.189, 17.504], [5.724, 7.417, 17.544], [0.76, 1.045, 17.465], [0.498, 9.398, 19.61], [1.886, 2.968, 19.571], [3.142, 7.379, 19.576], [4.312, 0.819, 19.531], [5.501, 5.104, 19.598], [3.632, 4.146, 21.787], [4.982, 8.215, 21.89], [6.102, 1.965, 21.643], [1.223, 6.261, 21.734], [2.355, -0.219, 21.817], [1.594, 8.441, 23.988], [2.573, 2.145, 23.714], [3.829, 6.326, 23.917], [4.996, 0.0, 23.584], [0.192, 4.251, 23.667]]}}], "notes_on_the_results": {"notes": ["in cell 1 the thin contact has sheared, changed its structure or lost its order, as most atoms in its middle have left its crystal's sites, and the interface energy includes what that gained"]}, "run_times": ["structure search with the learned potential PET-MAD, 2 runs (182 to 188 atoms): 644 to 846 s each on 16 vCPUs (AMD EPYC).", "r²SCAN relaxation in our DFT code, 2 runs (182 to 188 atoms): 174 to 208 s each on 16 vCPUs (AMD EPYC).", "r²SCAN single point in our DFT code (182 atoms): 464 s on 16 vCPUs (AMD EPYC).", "r²SCAN single point in our DFT code (188 atoms): 218 s on 16 vCPUs (AMD EPYC)."]}